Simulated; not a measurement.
{"formula": "Ge2SeS", "space_group": "R3m", "property": "lattice thermal conductivity", "of": {"temperature_K": 300}, "method": {"name": "the phonons' Boltzmann equation with three-phonon, four-phonon and isotope scattering, and wave-like tunnelling between branches, on forces from r²SCAN+rVV10", "program": "The DFT code, phono3py 4.13 and FourPhonon 1.3, with our own scripts for the force constants", "known_error": "In our test of r²SCAN+rVV10 near 300 K on 14 crystals of layers or chains, and none of molecules, it was typically a factor of 1.4 from the measured value, and mostly too high."}, "notes": ["Se and S are ordered here on sites with like surroundings, over which a real sample may mix them at random. The conductivity is the ordered model's. Scattering by disorder is left out, so the disordered alloy's may be several times lower, above all where it mixes unlike masses.", "The conductivity is a mean over directions, for the perfect lattice as it is at 0 K, whether or not that survives to this temperature.", "The force constants were fitted to the forces in 150 randomly displaced supercells, with Born charges found by perturbation theory with r²SCAN.", "Across weak bonds the value is the least sure: in three layered crystals, other random supercells moved it by 11 to 24%, and the ratio of the best direction to the worst by up to 37%.", "The strongest bonds set the cubic forces' share, which says little of a loosely held atom.", "The carriers' medians are weighted by the heat that each mode carries, and that of the free path needn't be the product of the other two. These medians follow whichever modes still carry the heat, so more scattering can raise them.", "The carriers' speed along a direction is only its part that way, and the figures that name no direction are of the mean.", "Branches are counted from the lowest at each wavevector.", "The phonons' mesh has 3,969 wavevectors, and a listed mode's share of the heat is that of all its equivalent wavevectors together. The modes nearest Γ also stand for the longer waves that the mesh misses, so their shares, and those of the lowest frequencies, depend on the mesh. The four-phonon rates are sampled at random, so the lifetime and share of a mode that is scattered mostly that way can be far off.", "Tunnelling between branches is in the conductivity, and is left out of the shares of the heat and of the medians.", "The grains' walls are taken to scatter every phonon. The values by axis within one grain have the bulk crystal's tunnelling.", "An element's sites are numbered in the order in which the structure lists them.", "Wavevectors q are in the reciprocal axes of the conventional cell."], "caution": "Some of these results are doubtful; see the notes after them.", "values": {"conductivity_W_per_m_K": 1.8, "conductivity_by_axis_W_per_m_K": {"a": 2.5, "b": 2.5, "c": 0.36}, "isotopically_pure_conductivity_W_per_m_K": 1.8, "conductivity_in_100_nm_grains_W_per_m_K": 1.5, "conductivity_by_axis_within_one_100_nm_grain_W_per_m_K": {"a": 2.1, "b": 2.1, "c": 0.3}, "frequency_below_which_heat_is_carried_in_100_nm_grains_cm-1": {"50%": 72, "90%": 110}, "percent_of_heat_by_the_lowest_three_branches_in_100_nm_grains": 48, "lattice_thermal_diffusivity_mm2_per_s": 1.2, "isochoric_heat_capacity_MJ_per_m3_K": 1.57, "heat_carriers": {"median_free_path_nm": 6.1, "median_speed_km_per_s": 2.0, "median_lifetime_ps": 2.7, "percent_of_heat_capacity_that_carries_half_the_heat": 5.0}, "heat_carriers_along_the_best_direction": {"median_speed_km_per_s": 1.8, "median_lifetime_ps": 2.7, "percent_of_heat_capacity_that_carries_half_the_heat": 3.0}, "heat_carriers_along_the_worst_direction": {"median_speed_km_per_s": 1.2, "median_lifetime_ps": 3.0, "percent_of_heat_capacity_that_carries_half_the_heat": 0.62}, "frequency_below_which_heat_is_carried_cm-1": {"50%": 65, "90%": 109}, "percent_of_heat_by_frequency_cm-1": {"0 to 20": 15, "20 to 40": 19, "40 to 60": 11, "60 to 80": 20, "80 to 100": 19, "100 to 120": 10, "120 to 140": 1, "over 140": 4}, "percent_of_heat_by_branch": {"1": 7, "2": 23, "3": 25, "4": 11, "5": 15, "6": 15, "7 to 12": 4}, "modes_that_carry_the_most_heat": [{"branch": 2, "at": "q = (1/21, 0, 0)", "equivalent_wavevectors": 6, "frequency_cm-1": 13, "speed_km_per_s": 2.5, "lifetime_ps": 130, "percent_of_heat": 5.9}, {"branch": 3, "at": "q = (1/21, 0, 0)", "equivalent_wavevectors": 6, "frequency_cm-1": 22, "speed_km_per_s": 4.2, "lifetime_ps": 22, "percent_of_heat": 2.9}, {"branch": 2, "at": "q = (0, 1/21, 1/3)", "equivalent_wavevectors": 6, "frequency_cm-1": 14, "speed_km_per_s": 2.3, "lifetime_ps": 81, "percent_of_heat": 2.5}, {"branch": 2, "at": "q = (1/21, 0, 1/3)", "equivalent_wavevectors": 6, "frequency_cm-1": 15, "speed_km_per_s": 2.4, "lifetime_ps": 45, "percent_of_heat": 1.6}, {"branch": 2, "at": "q = (1/21, 1/21, 1/3)", "equivalent_wavevectors": 12, "frequency_cm-1": 24, "speed_km_per_s": 2.6, "lifetime_ps": 20, "percent_of_heat": 1.4}, {"branch": 3, "at": "q = (1/21, 0, 1/3)", "equivalent_wavevectors": 6, "frequency_cm-1": 24, "speed_km_per_s": 3.9, "lifetime_ps": 15, "percent_of_heat": 1.4}, {"branch": 3, "at": "q = (0, 1/21, 1/3)", "equivalent_wavevectors": 6, "frequency_cm-1": 25, "speed_km_per_s": 4.0, "lifetime_ps": 12, "percent_of_heat": 1.1}, {"branch": 2, "at": "q = (1/21, 1/21, 0)", "equivalent_wavevectors": 6, "frequency_cm-1": 24, "speed_km_per_s": 2.7, "lifetime_ps": 27, "percent_of_heat": 1.1}], "heat_capacity_weighted_anharmonic_linewidth_percent_of_frequency": 5.9, "cubic_forces_at_classical_thermal_displacements_percent_of_harmonic": 17, "four_phonon_percent_of_heat_carrying_phonons_scattering": 16, "tunnelling_percent_of_conductivity": 6}, "structure": {"cell": {"a": 3.591, "c": 26.787}, "sites": [["Ge", "3a", 0, 0, 0], ["Ge", "3a", 0, 0, 0.164], ["Se", "3a", 0, 0, 0.5513], ["S", "3a", 0, 0, 0.3819]], "relaxed_in": "r²SCAN+rVV10", "starting_structure": "a calculated one from the Alexandria database"}, "ground_state": {"method": "r²SCAN+rVV10", "program": "dft", "energy_above_hull_meV_per_atom": 96, "magnetic_order": "none"}, "notes_on_the_results": {"notes": ["The conductivity would be 25% higher without four-phonon scattering, and 6% lower in the relaxation-time approximation.", "Our own correction for the longest sound waves, which phono3py's mesh samples poorly, gives 7% of the conductivity.", "Tunnelling isn't calculated again for the mean values without four-phonon scattering, with one isotope of each element and in grains, but is held at 0.11 W/(m K).", "By the fitted force constants, the lowest optical mode at Γ is 34 cm⁻¹, moving the atoms mostly perpendicular to c, with 62% of its kinetic energy on Ge (42% on Ge1 and 20% on Ge2), 21% on Se and 17% on S; and the lowest mode of the waves that double the cell, at q = (1/2, 0, 1/2), is 20 cm⁻¹, with 47% of its kinetic energy on Ge (27% on Ge2 and 20% on Ge1), 40% on Se and 13% on S. Under 40 cm⁻¹ the fit can be off by tens of cm⁻¹, and can hide a weak instability.", "At 300 K its phonons are strongly damped. Heat then also shifts their frequencies, which is left out, and can change the value by a third or more.", "A separate calculation of its harmonic spectrum, by frozen waves, found no imaginary mode at its own wavevectors.", "The remaining notes are on the crystal's structure and ground state.", "Another structure of this formula, one from the Materials Project in space group Pmc2_1, lies 65 meV per atom below the crystal.", "In r²SCAN+rVV10, a gap as narrow as this crystal's is often half the real one, or less."]}, "run_times": {"this_property": ["Drawing of randomly displaced supercells: 1 s on 4 vCPUs (AMD EPYC).", "r²SCAN+rVV10 single point, 154 runs: from 8 s (16 atoms, 42 k-points) to 47 s (32 atoms, 60 k-points) on 16 vCPUs, summing to 48 min.", "r²SCAN DFPT permittivity and Born charges with their ground state (4 atoms, 338 k-points, further k-points of its own for the field's response): 65 s on 4 vCPUs (AMD EPYC).", "phono3py and FourPhonon, phonon Boltzmann transport with three-phonon scattering and randomly sampled four-phonon processes, after a fit of force constants to given forces (4 atoms, 3,969 three-phonon q-points): 4.3 min on 16 vCPUs (Intel Xeon).", "Together these used 14 vCPU-hours."]}}